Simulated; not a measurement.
{"formula": "Ti2CrIr2AuAl2", "space_group": "P-4m2", "property": "optical response and colour of a metal", "method": {"name": "r²SCAN", "program": "dft", "known_error": "In our tests on 21 metals, its reflectance near 633 nm missed the measured one by 4 percentage points in the median, but by 19 to 28 in copper, TiN and AuAl₂, and in an earlier test by 38 in VN."}, "notes": ["The spectrum is that of independent particles, without local fields or spin–orbit coupling. The free electrons' damping isn't calculated, but taken as 0.1 eV. The transitions between bands are smeared by 0.1 eV, and their lifetimes, which would smooth peaks and dips, are left out.", "A reflectance is a flat surface's at normal incidence, and the colour is that of its mirror reflection in daylight. They and ε are means over polarisations. The film is free-standing and has that mean ε, and the sunlight is AM1.5G. The sphere is far smaller than the wavelength, and a value for a range is a mean over photon energy.", "These are the figures of the magnetic order that is given, and can change much with that order. The plasma energy and colour can be far off if the moments are false.", "The lowest plasmon is taken as the first energy at which ε₁ rises through zero with an ε₂ under 2, or under 5 if that zero is sharp. The strongest peak of energy loss can lie far higher. Over 8 eV ε₁ often grazes zero, so the plasmon can be many eV wide, and another zero could have counted. Its energy hasn't been tested against measurement.", "The remaining notes are on the crystal's structure and ground state.", "r²SCAN puts the magnetic metals Cr, Fe and Co too low in energy beside many of their compounds, so one that has been made can seem unstable, most of all where that element is among its competing phases.", "r²SCAN can give a metal moments that are too large, or that the real one lacks, and can choose the wrong order."], "caution": "The crystal's structure or ground state is in some doubt; see the notes after the results.", "structure": {"cell": {"a": 4.326, "c": 6.212}, "sites": [["Ti", "2g", 0, 0.5, 0.2372], ["Cr", "1a", 0, 0, 0], ["Ir", "1b", 0.5, 0.5, 0], ["Ir", "1d", 0, 0, 0.5], ["Au", "1c", 0.5, 0.5, 0.5], ["Al", "2g", 0, 0.5, 0.7551]], "relaxed_in": "r²SCAN", "starting_structure": "a calculated one from the Open Quantum Materials Database"}, "values": {"unscreened_plasma_energy_of_free_electrons_eV": 3.08, "least_unscreened_plasma_energy_over_polarisations_eV": 3.0, "polarisation_of_plasmon_and_onset": "none, as they are those of the mean ε", "lowest_plasmon_eV": 18.84, "interband_onset_eV": null, "reflectance_percent": {"450 nm": 47, "550 nm": 50, "633 nm": 50, "650 nm": 49}, "permittivity_at_633_nm": {"ε1": 9.1, "ε2": 21}, "interband_ε2": {"0.5 eV": 48, "0.75 eV": 38, "1 eV": 29, "1.25 eV": 22, "1.5 eV": 19, "2 eV": 21, "3 eV": 19, "5 eV": 11}, "colour_CIELAB": {"L*": 76, "a*": -1, "b*": 2, "C*": 3}, "sunlight_absorbed_by_an_opaque_piece_percent": 48, "daylight_through_a_10_nm_film_percent": 21, "width_of_hyperbolic_range_eV": 0.0, "absorption_of_a_small_sphere_in_water_um2_per_um3": {"400 to 700 nm": 11, "700 to 1350 nm": 5.4}, "mean_interband_ε2_from_800_to_2500_nm": 30}, "ground_state": {"method": "r²SCAN", "program": "dft", "energy_above_hull_meV_per_atom": 74, "magnetic_order": "ferromagnetic", "kind_of_order_is_decided_in_this_method": false}, "notes_on_the_results": {"notes": ["The free electrons' plasma energy is 3.08 eV (3.0 across c and 3.2 along c). The mean ε₁ first rises through zero at 0.69 eV, but with an ε₂ of 41 that is too damped to count as a plasmon. The lowest zero that is sharp, or has little loss, is the plasmon at 18.84 eV.", "The mean ε₂ of the transitions between bands is already over 1 at 0.3 eV, the lowest energy that is looked at, so no onset is given. A clear window, in which it stays under 1 just above the plasmon, is looked for only where the plasmon lies under 5 eV.", "At 633 nm, depending on the polarisation, it reflects 52% across c and 46% along c, a contrast of 5 points by the unrounded values.", "The absorption of a small sphere of it in water has no strong, clear peak between 0.5 and 5 eV, but rises to 46 μm² per μm³ by 5 eV. The sphere's plasmon needs ε₁ near −3.5 and a small ε₂.", "From 3.58 eV to 4.29 eV, ε₁ is negative for one polarisation and positive for another, and that is the widest of several such stretches. But to count as hyperbolic it has to be larger in size than ε₂ in both, and no such range is 0.05 eV wide. Within that stretch it comes nearest at 3.96 eV, where ε is 1.1 + 15i across c and −1.0 + 14i along c.", "The remaining notes are on the crystal's structure and ground state.", "The magnetic order is undecided, since the lowest states are too close to rank with confidence."]}, "run_times": {"this_property": ["r²SCAN single point with independent-particle optics (8 atoms, 784 k-points, 196-point k-mesh for the optics, 112 bands, k·p interpolation between the k-points, spin-polarised): 1.9 min on 4 vCPUs (AMD EPYC)."]}}